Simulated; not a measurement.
{"molecule": "SnCl2(CO)", "what": "The cross section and rate for the ionisation of carbonyldichlorotin by electrons, with its polarisability, in the gas", "formula": "CCl2OSn", "ligands": {"CO": "carbonyl"}, "about": "Each species is calculated as one molecule in vacuum, in its lowest form found. Molecules are chosen to fill series, and some have never been made.", "series": ["The ions of MCl2(CO), in the gas", "The ions of SnCl2L (L neutral), in the gas"], "method": {"structure": "The lowest form found of the neutral, a singlet, from starts that the learned potential OrbMol-v2 proposed. It was relaxed in ωB97X-D3(BJ), in PySCF.", "cross_section": "The binary-encounter-Bethe (BEB) model of Kim and Rudd (Phys. Rev. A 50, 3954), a formula with no fitted constant, on the binding and kinetic energies of Hartree–Fock orbitals from PySCF 2.15.1. Those are in def2-TZVP. The level with the largest share (92%) of the orbital that ωB97X-D3(BJ)'s ion lacks is moved to ωB97M-V's vertical ionisation energy, as is any that lies above that, and the others keep Hartree–Fock's energies, which are often too deep. The rates depend strongly on those levels, so they're rougher than the peak. It's the total over all the ions that a collision gives, but leaves out excitation followed by autoionisation. Orbitals of like energies are listed together. Atoms beyond Ne have that basis uncontracted, and SBKJC core potentials, after Huo and Kim (Chem. Phys. Lett. 319, 576). Ionisation from those cores is left out.", "on_G₀W₀'s_levels": "The same sum, on ωB97X-D3(BJ)'s orbitals in that basis, with their binding energies from PySCF's G₀W₀ (density-fitted, by analytic continuation), and with no level moved. Each estimates a band of the photoelectron spectrum, without spin–orbit coupling, though beyond about 20 eV a real band often breaks up into satellites. Levels that DFT puts deeper than 40 eV only keep DFT's energies, and are marked so. A level's make-up is Löwdin's, in the free atoms' orbitals.", "dipole_and_polarisability": "ωB97M-V without its VV10 term, in PySCF, with all electrons in x2c-TZVPPall and diffuse functions. The polarisability is the electronic part alone, from the dipole in small static fields."}, "checks_against_measurements": ["On 13 measured peak cross sections of main-group molecules (etchants, CO2 and halides of Si, Ga, Ge and Sn), BEB on Hartree–Fock's levels is off by a mean of 1.54 Å² (20.6%), and it misses the limits that were set beforehand (20% in values, 50% in their differences, and 85% of those with the right sign). Its mean signed error is -9.8%, and its largest is 3.71 Å². Its differences between related molecules are 38% off, and 10 of the 11 that are clearly not zero have the right sign. On those 13, BEB on G₀W₀'s levels is off by 22.7%, and misses the limits too. On 7 more (alcohols, oxides of nitrogen and C2H2), which are too few to judge, the two are off by 12.5% and 20.6%, or 16.1% and 19.5% with a rough value for SiMe4.", "The rates, and the cross sections away from the peak, aren't checked.", "On 240 measured photoelectron bands up to 20 eV, of 50 small closed-shell molecules with no metal (matched in order), G₀W₀ is off by a mean of 0.24 eV (1.6%) and at most 1.0 eV, which passes the limit of 3% that was set beforehand. On 58 measured first bands of closed shells, many with heavy atoms, G₀W₀ is off by a mean of 0.15 eV (1.3%) and at most 0.5 eV, which passes the limit of 3% that was set beforehand. Radicals' aren't checked.", "On 16 measured polarisabilities (of hydrides, halides, three metallocenes and OsO4), ωB97M-V is off by a mean of 0.31 Å³ (3.6%), which passes the limit of 6% that was set beforehand, as do its trends. It had no case like this one, so this counts as unchecked."], "vertical_ionisation_energy_eV": {"ωB97M-V": 9.87, "PBE0-D3(BJ)": 9.73, "r²SCAN-D4": 9.65, "B2GP-PLYP-D3(BJ)": 9.87, "CCSD(T)": 9.94}, "Hartree–Fock_orbitals_[binding_eV,kinetic_eV,electrons]": [[10.0, 16.6, 2, "moved to the ionisation energy"], [11.8, 23.9, 2], [12.2, 22.6, 2], [12.5, 23.1, 2], [12.9, 20.1, 2], [13.5, 21.1, 2], [15.9, 28.1, 2], [17.8, 26.8, 2], [18.4, 53.9, 4], [22.8, 72.0, 2], [28.9, 14.0, 4], [42.4, 79.0, 2], [310.2, 436.2, 2], [563.3, 794.4, 2]], "BEB_cross_section_Å²": {"10 eV": 0.0248, "12 eV": 0.431, "15 eV": 2.09, "20 eV": 5.05, "30 eV": 9.08, "50 eV": 12.2, "70 eV": 12.6, "100 eV": 12.1, "200 eV": 9.37, "500 eV": 5.4, "1000 eV": 3.25}, "its_peak": {"eV": 69, "Å²": 12.6}, "BEB_rate_coefficient_for_Maxwellian_electrons_m³_per_s": {"kT = 2 eV": {"value": 3.1e-16, "with_the_methods'_highest_and_lowest_ionisation_energies": [3.1e-16, 3.4e-16]}, "kT = 3 eV": {"value": 2.7e-15, "with_the_methods'_highest_and_lowest_ionisation_energies": [2.6e-15, 2.8e-15]}, "kT = 5 eV": {"value": 1.8e-14, "with_the_methods'_highest_and_lowest_ionisation_energies": [1.8e-14, 1.8e-14]}, "kT = 10 eV": {"value": 9.2e-14, "with_the_methods'_highest_and_lowest_ionisation_energies": [9.1e-14, 9.3e-14]}}, "on_G₀W₀'s_levels": {"G₀W₀_levels_[binding_eV,kinetic_eV,electrons,make-up]": [[9.9, 18.4, 2, "48% Cl 3p, 30% Sn 5s"], [11.1, 24.1, 2, "99% Cl 3p"], [11.4, 22.8, 2, "99% Cl 3p"], [11.6, 23.9, 2, "88% Cl 3p"], [12.0, 19.6, 2, "86% Cl 3p"], [12.7, 21.1, 2, "85% Cl 3p"], [14.7, 34.2, 2, "31% C 2s, 21% Cl 3p"], [16.4, 21.4, 2, "36% Sn 5s, 25% Cl 3p"], [17.7, 55.2, 4, "70% O 2p, 27% C 2p"], [20.5, 72.3, 2, "61% O 2p, 21% O 2s"], [24.0, 14.7, 2, "91% Cl 3s"], [24.5, 13.3, 2, "84% Cl 3s"], [36.7, 80.2, 2, "58% O 2s"], [283.8, 435.4, 2, "99% C 1s", "DFT's"], [526.7, 793.7, 2, "100% O 1s", "DFT's"]], "BEB_cross_section_Å²": {"10 eV": 0.0112, "12 eV": 0.599, "15 eV": 2.69, "20 eV": 6.03, "30 eV": 10.5, "50 eV": 13.7, "70 eV": 14.1, "100 eV": 13.4, "200 eV": 10.3, "500 eV": 5.88, "1000 eV": 3.53}, "its_peak": {"eV": 66, "Å²": 14.1}, "BEB_rate_coefficient_for_Maxwellian_electrons_m³_per_s": {"kT = 2 eV": 4e-16, "kT = 3 eV": 3.3e-15, "kT = 5 eV": 2.1e-14, "kT = 10 eV": 1.1e-13}, "agreement": "Its first level, at 9.94 eV, is 1% above ωB97M-V's vertical ionisation energy. Its peak is 12% above that on Hartree–Fock's levels, and its rate at kT = 3 eV is 24% above theirs."}, "in_ωB97M-V": {"dipole_moment_D": 3.43, "mean_polarisability_Å³": 12.5}, "atoms_in_ωB97X-D3(BJ)_Å": "Sn 0.000 0.000 0.000; Cl 1.516 -1.699 0.644; Cl -1.003 -1.150 -1.809; C -1.796 -1.677 1.466; O -2.394 -2.526 1.888", "run_times": ["ωB97X-D3(BJ) relaxations of a neutral species, with its vibrations, and its single points in four functionals and with spin–orbit coupling, and its ions at that structure, its Hartree–Fock orbitals and its dipole in small fields, in PySCF (5 atoms): 485 s on 4 vCPUs (AMD EPYC).", "ωB97X-D3(BJ) single points of a neutral and its cation, with the neutral's Hartree–Fock orbitals and G0W0 levels, in PySCF (5 atoms): 56 s on 4 vCPUs (Intel Xeon)."]}